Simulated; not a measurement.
{"formula": "TiCoCuGa", "space_group": "F-43m", "property": "relaxed structure and formation energy", "method": {"name": "r²SCAN", "program": "dft", "known_error": "On magnetic metals in our tests, it missed measured formation enthalpies by 0.08 eV per atom and volumes by 2% on average. Its competing phases and elements may have used any of our builds. Put on one zero, their energies agreed within 0.13 meV per atom in nine of ten, but about one magnetic run in fifty ended in another state."}, "notes": ["A learned potential took the relaxation's first steps, and DFT finished it. No distortion of lower symmetry was looked for, except any that an order of spins or orbitals brings, so the crystal may be unstable against one.", "The hull is built from a list of measured and predicted phases of these elements, in the same method. Most of those were relaxed by a learned potential and then loosely by DFT, which in a few left the potential's cell as it was.", "In our tests the cohesive energies of 22 transition metals missed by 0.4 eV per atom on average, and a compound carries its elements' errors in proportion.", "The states at the Fermi level are averaged over about 0.1 eV.", "Our list of phases has no other structure of this formula, so none was compared.", "r²SCAN puts the magnetic metals Cr, Fe and Co too low in energy beside many of their compounds, so one that has been made can seem unstable, most of all where that element is among its competing phases. In our tests, the formation energies of CoSb, Co₂P, Zr₂Co, HfCo₂, FeGe, FeSi and Cr₃Si lay about 0.1 to 0.2 eV per atom above measured ones, but those of Pt's alloys with Cr or Fe (CrPt₃, FePt, FePt₃ and Fe₃Pt) lay about as far below.", "r²SCAN can give a metal moments that are too large, or that the real one lacks, and can choose the wrong order."], "caution": "Some of these results are doubtful; see the notes after them.", "structure": {"cell": {"a": 5.91}, "sites": [["Ti", "4a", 0, 0, 0], ["Co", "4c", 0.25, 0.25, 0.25], ["Cu", "4d", 0.75, 0.75, 0.75], ["Ga", "4b", 0.5, 0.5, 0.5]], "relaxed_in": "r²SCAN", "before_relaxation": {"source": "a calculated one from the Open Quantum Materials Database", "space_group": "F-43m", "cell": {"a": 5.911}, "sites": [["Ti", "4a", 0, 0, 0], ["Co", "4c", 0.25, 0.25, 0.25], ["Cu", "4d", 0.75, 0.75, 0.75], ["Ga", "4b", 0.5, 0.5, 0.5]]}}, "values": {"formation_energy_eV_per_atom": -0.335, "energy_above_hull_meV_per_atom": 61, "cohesive_energy_eV_per_atom": 4.37, "band_gap_eV": 0.0, "states_at_fermi_level_per_eV_per_atom": 0.39, "unenhanced_sommerfeld_coefficient_mJ_per_K2_per_mol_of_atoms": 0.92, "density_g_per_cm3": 7.73, "volume_Å3_per_atom": 12.9, "magnetic_order": "antiferromagnetic", "kind_of_order_is_decided_in_this_method": true, "net_moment_μB_per_formula_unit": 0.0, "dimensions_of_bonding": 3, "is_polar": false, "nearest_neighbours_Å": {"Co–Ga": 2.56, "Cu–Ga": 2.56, "Ti–Co": 2.56}, "neighbours": {"Ti": "4 Co at 2.56 Å, 4 Cu at 2.56 Å and 6 Ga at 2.95 Å", "Co": "4 Ti at 2.56 Å, 4 Ga at 2.56 Å and 6 Cu at 2.95 Å", "Cu": "4 Ga at 2.56 Å, 4 Ti at 2.56 Å and 6 Co at 2.95 Å", "Ga": "4 Co at 2.56 Å, 4 Cu at 2.56 Å and 6 Ti at 2.95 Å"}, "lowest_mixture_of_other_formulas": [{"formula": "Co2TiGa", "space_group": "Fm-3m", "share_of_atoms": 0.5, "formation_energy_eV_per_atom": -0.509, "structure_is_from": "the Materials Project"}, {"formula": "TiCuGa", "space_group": "P6_3/mmc", "share_of_atoms": 0.375, "formation_energy_eV_per_atom": -0.379, "structure_is_by_analogy": true}, {"formula": "Cu", "share_of_atoms": 0.125}], "energy_above_that_mixture_meV_per_atom": 61}, "notes_on_the_results": {"notes": ["The formation energy is relative to ω-Ti (lower in r²SCAN than its usual form), ferromagnetic fcc Co (lower in r²SCAN than its usual form), fcc Cu and α-Ga.", "In its magnetic order, a distortion strains the crystal by up to 0.2% and shifts atoms by up to 0.02 Å, which is averaged out in the structure that is given."]}, "run_times": {"relaxation_and_ground_state": ["The learned potential PET-OMat, first guess at the structure, which DFT may not use (4 atoms): 6 s on 4 vCPUs (Intel Xeon).", "r²SCAN single point, 9 runs: from 7 s (4 atoms, 6×6×6 k-mesh, spin-polarised) to 53 s (16 atoms, 216 k-points, spin-polarised, light settings) on 4 vCPUs (AMD EPYC), summing to 3.1 min.", "r²SCAN relaxation (4 atoms, 9×9×9 k-mesh, spin-polarised, 4 steps): 11 s on 4 vCPUs (AMD EPYC).", "r²SCAN relaxation, 2 runs (spin-polarised, 4 steps): 11 s (8 atoms, 392 k-points) and 14 s (4 atoms, 16×16×16 k-mesh) on 16 vCPUs (AMD EPYC).", "r²SCAN single point with band energies (8 atoms, 864 k-points, bands at 213 k-points, spin-polarised): 22 s on 16 vCPUs (AMD EPYC).", "Together these used 26 vCPU-minutes."]}}